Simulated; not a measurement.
{"formula": "ErBiW2O9", "space_group": "Pnma", "property": "a calculation that gave no result", "of": "a U for most anions' p and metals' d shells, and the gap", "method": {"name": "ACBN0, starting from the crystal as relaxed in r²SCAN", "program": "Octopus 16.4", "in_general": "ACBN0 gives most anions' p shells and most metals' filled or filling d shells a U, from their Hartree–Fock energy, self-consistently in PBEsol without spin–orbit coupling. Its orbitals aren't orthogonalised, which can change gaps by 1 eV. A magnet starts from its ground state's order, and its orbitals' states aren't searched. On 67 crystals, four magnetic, our tests missed measured gaps by 0.5 eV on average, and by up to 2.4. Our own scripts read the gaps from them.", "caveats": ["Our PAW files hold the 4f electrons of Er in the core, as those of a trivalent ion, so its 4f moments and levels are left out unless a method treats that shell by name."]}, "notes": ["Its times may leave out other runs that it had begun."], "structure": {"cell": {"a": 31.866, "b": 5.627, "c": 3.935}, "sites": [["Er", "4c", 0.1678, 0.25, 0.2371], ["Bi", "4c", 0.0277, 0.25, 0.7872], ["W", "4c", 0.2937, 0.25, 0.2957], ["W", "4c", 0.4199, 0.25, 0.7906], ["O", "4c", 0.2387, 0.25, 0.229], ["O", "4c", 0.2975, 0.25, 0.7482], ["O", "4c", 0.426, 0.25, 0.2453], ["O", "8d", 0.0292, 0.5213, 0.2383], ["O", "8d", 0.1141, 0.5012, 0.2366], ["O", "8d", 0.1788, 0.0283, 0.7326]], "relaxed_in": "r²SCAN", "starting_structure": "a calculated one from the Materials Project"}, "notes_on_the_results": {"notes": ["The calculation was stopped at our limit on time or memory, which doesn't show that ACBN0 fails here."]}, "run_times": {"this_calculation": ["Octopus, PBEsol ACBN0 self-consistent DFT+U ground state, unfinished (52 atoms, 32 k-points, 24×34×188 real-space grid): 37 min on 60 vCPUs (Intel Xeon)."]}}